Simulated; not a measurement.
{"material": "amorphous Sr₀.₉Si₀.₁O₁.₁ on GaN", "family": "amorphous insulators on GaN and silicon carbide", "design": {"channel": "GaN", "host": "Sr", "guest": "Si", "share": 0.1, "nitrogen": 0}, "what": "one periodic stack of amorphous Sr₀.₉Si₀.₁O₁.₁ and GaN(0001), with two interfaces", "formula": "Ga120Sr46H18N120O65Si5", "method": "Quenched from the melt with the learned potential PET-MAD, and partly relaxed in r²SCAN with the channel's inner planes held. The barriers use this stack's line-up, HSE06 edges for the channel, and dielectric-dependent PBE0 edges for the vibrating glass. The channel is two mirrored halves, whose backs are capped with hydrogen and face each other across a gap.", "check_against_measurements": {"summary": "Barriers for holes were compared with 18 photoemission values from three groups, mostly of simple oxides on GaN. A change of insulator within one group's values was 0.63 eV off, against 1.03 eV for predicting no change, but among the metal oxides alone it was hardly better than predicting no change. Barriers for electrons failed the same check (1.6 eV off, no better than no change), and oxynitrides, the interface's own dipole and the other properties are unchecked.", "properties": {"barrier for holes": {"bar": "missed, with an error in a change of 0.63 eV, where 0.5 was allowed and predicting no change gives 1.03", "least_change_taken_as_resolved": "0.65 eV"}}, "failed": {"barrier for electrons": "an error in a change of 1.63 eV, against a bar of 0.50 and 1.60 for predicting no change"}}, "known_limit": "Against 12 measured cases on GaN and SiC, ten of this method's conduction edges were within about 0.8 eV, as often high as low. MgO's was about 3 eV too low, and that of an oxide of Al and Ti 1.5 eV too high. So a change in the barrier for electrons between insulators was no better than predicting none.", "caveats": ["By our own rule, a cell is partly crystallised if its cations' strongest Bragg peak is over half a perfect crystal's. Glassy ones have 0.15 to 0.4 of it, and some lie between.", "The hybrid's gaps of these glasses can miss those of real films by about 2 eV either way. Silica's is 9.9 eV against a measured 8.9 (Afanas'ev and Stesmans, 2000), and MgO's barriers on GaN are 2.3 eV for holes and 0.1 for electrons, against a measured 1.2 and 2.8 (Supardan and colleagues, 2019)."], "quench_ps": 13.8, "partly_crystallised": false, "strongest_bragg_peak_of_the_cations": 0.206, "barriers_ev": {"electrons": 1.385, "holes": 0.179}, "r2scan_gap_at_one_k_point_ev": 1.601, "largest_force_left_ev_angstrom": 0.437, "structure_from_learned_potential": {"lattice_angstrom": [[9.567, 5.524, 0.0], [-9.567, 5.524, 0.0], [0.0, 0.0, 51.636]], "sites_fractional": [["Ga", 0.0002, 0.4911, 0.5449], ["Ga", 0.1602, 0.8229, 0.5462], ["Ga", 0.0061, 0.0007, 0.5441], ["Ga", 0.1602, 0.3284, 0.5413], ["Ga", 0.3367, 0.6658, 0.5348], ["Ga", 0.3356, 0.1703, 0.5426], ["Ga", 0.4953, 0.5176, 0.5427], ["Ga", 0.6673, 0.8323, 0.5339], ["Ga", 0.4909, 0.9935, 0.5464], ["Ga", 0.6677, 0.3371, 0.5475], ["Ga", 0.8296, 0.6677, 0.5439], ["Ga", 0.8227, 0.1567, 0.5468], ["N", 0.1662, 0.6622, 0.5308], ["N", 0.3268, 0.9965, 0.5323], ["N", 0.1675, 0.1656, 0.5299], ["N", 0.3238, 0.4938, 0.5282], ["N", 0.5012, 0.8362, 0.5293], ["N", 0.5019, 0.3443, 0.5331], ["N", 0.666, 0.6657, 0.5282], ["N", 0.8372, 0.9991, 0.5313], ["N", 0.6585, 0.1638, 0.5332], ["N", 0.8357, 0.5004, 0.5327], ["N", 0.9996, 0.8321, 0.5318], ["N", 0.9898, 0.3213, 0.5311], ["Ga", 0.1633, 0.6661, 0.4926], ["Ga", 0.332, 0.999, 0.4941], ["Ga", 0.1671, 0.1661, 0.4926], ["Ga", 0.3323, 0.497, 0.491], ["Ga", 0.4999, 0.8361, 0.4909], ["Ga", 0.5015, 0.3347, 0.4942], ["Ga", 0.6672, 0.6642, 0.4911], ["Ga", 0.8377, 0.004, 0.4926], ["Ga", 0.6658, 0.167, 0.4948], ["Ga", 0.8331, 0.4991, 0.4943], ["Ga", 0.0002, 0.8334, 0.4938], ["Ga", 0.998, 0.3318, 0.4934], ["N", 0.0, 0.5, 0.4807], ["N", 0.1667, 0.8333, 0.4807], ["N", 0.0, 0.0, 0.4807], ["N", 0.1667, 0.3333, 0.4807], ["N", 0.3333, 0.6667, 0.4807], ["N", 0.3333, 0.1667, 0.4807], ["N", 0.5, 0.5, 0.4807], ["N", 0.6667, 0.8333, 0.4807], ["N", 0.5, 0.0, 0.4807], ["N", 0.6667, 0.3333, 0.4807], ["N", 0.8333, 0.6667, 0.4807], ["N", 0.8333, 0.1667, 0.4807], ["Ga", 0.0, 0.5, 0.4428], ["Ga", 0.1667, 0.8333, 0.4428], ["Ga", 0.0, 0.0, 0.4428], ["Ga", 0.1667, 0.3333, 0.4428], ["Ga", 0.3333, 0.6667, 0.4428], ["Ga", 0.3333, 0.1667, 0.4428], ["Ga", 0.5, 0.5, 0.4428], ["Ga", 0.6667, 0.8333, 0.4428], ["Ga", 0.5, 0.0, 0.4428], ["Ga", 0.6667, 0.3333, 0.4428], ["Ga", 0.8333, 0.6667, 0.4428], ["Ga", 0.8333, 0.1667, 0.4428], ["N", 0.1667, 0.6667, 0.4304], ["N", 0.3333, 1.0, 0.4304], ["N", 0.1667, 0.1667, 0.4304], ["N", 0.3333, 0.5, 0.4304], ["N", 0.5, 0.8333, 0.4304], ["N", 0.5, 0.3333, 0.4304], ["N", 0.6667, 0.6667, 0.4304], ["N", 0.8333, 1.0, 0.4304], ["N", 0.6667, 0.1667, 0.4304], ["N", 0.8333, 0.5, 0.4304], ["N", 0.0, 0.8333, 0.4304], ["N", 1.0, 0.3333, 0.4304], ["Ga", 0.1667, 0.6667, 0.3925], ["Ga", 0.3333, 1.0, 0.3925], ["Ga", 0.1667, 0.1667, 0.3925], ["Ga", 0.3333, 0.5, 0.3925], ["Ga", 0.5, 0.8333, 0.3925], ["Ga", 0.5, 0.3333, 0.3925], ["Ga", 0.6667, 0.6667, 0.3925], ["Ga", 0.8333, 1.0, 0.3925], ["Ga", 0.6667, 0.1667, 0.3925], ["Ga", 0.8333, 0.5, 0.3925], ["Ga", 0.0, 0.8333, 0.3925], ["Ga", 1.0, 0.3333, 0.3925], ["N", 0.0, 0.5, 0.3801], ["N", 0.1667, 0.8333, 0.3801], ["N", 0.0, 0.0, 0.3801], ["N", 0.1667, 0.3333, 0.3801], ["N", 0.3333, 0.6667, 0.3801], ["N", 0.3333, 0.1667, 0.3801], ["N", 0.5, 0.5, 0.3801], ["N", 0.6667, 0.8333, 0.3801], ["N", 0.5, 0.0, 0.3801], ["N", 0.6667, 0.3333, 0.3801], ["N", 0.8333, 0.6667, 0.3801], ["N", 0.8333, 0.1667, 0.3801], ["Ga", 0.0, 0.5, 0.3422], ["Ga", 0.1667, 0.8333, 0.3422], ["Ga", 0.0, 0.0, 0.3422], ["Ga", 0.1667, 0.3333, 0.3422], ["Ga", 0.3333, 0.6667, 0.3422], ["Ga", 0.3333, 0.1667, 0.3422], ["Ga", 0.5, 0.5, 0.3422], ["Ga", 0.6667, 0.8333, 0.3422], ["Ga", 0.5, 0.0, 0.3422], ["Ga", 0.6667, 0.3333, 0.3422], ["Ga", 0.8333, 0.6667, 0.3422], ["Ga", 0.8333, 0.1667, 0.3422], ["N", 0.1667, 0.6667, 0.3298], ["N", 0.3333, 1.0, 0.3298], ["N", 0.1667, 0.1667, 0.3298], ["N", 0.3333, 0.5, 0.3298], ["N", 0.5, 0.8333, 0.3298], ["N", 0.5, 0.3333, 0.3298], ["N", 0.6667, 0.6667, 0.3298], ["N", 0.8333, 1.0, 0.3298], ["N", 0.6667, 0.1667, 0.3298], ["N", 0.8333, 0.5, 0.3298], ["N", 0.0, 0.8333, 0.3298], ["N", 1.0, 0.3333, 0.3298], ["H", 0.3333, 1.0, 0.31], ["H", 0.1667, 0.1667, 0.31], ["H", 0.3333, 0.5, 0.31], ["H", 0.5, 0.8333, 0.31], ["H", 0.6667, 0.6667, 0.31], ["H", 0.6667, 0.1667, 0.31], ["H", 0.8333, 0.5, 0.31], ["H", 0.0, 0.8333, 0.31], ["H", 1.0, 0.3333, 0.31], ["Ga", 0.9958, 0.4959, 0.0109], ["Ga", 0.1808, 0.8266, 0.0006], ["Ga", 0.0126, 0.0118, 0.9984], ["Ga", 0.1661, 0.3508, 0.9976], ["Ga", 0.3276, 0.6803, 0.0014], ["Ga", 0.3375, 0.1631, 0.999], ["Ga", 0.4956, 0.5022, 0.9971], ["Ga", 0.6739, 0.8326, 0.9956], ["Ga", 0.5008, 0.9989, 0.0074], ["Ga", 0.6678, 0.3451, 0.9991], ["Ga", 0.8578, 0.6762, 0.9984], ["Ga", 0.828, 0.1665, 0.9974], ["N", 0.1605, 0.6611, 0.0164], ["N", 0.3343, 0.9981, 0.0142], ["N", 0.1766, 0.1827, 0.0109], ["N", 0.3351, 0.5136, 0.0116], ["N", 0.508, 0.8344, 0.0124], ["N", 0.4983, 0.3368, 0.0117], ["N", 0.6765, 0.6671, 0.0093], ["N", 0.8361, 0.002, 0.0102], ["N", 0.665, 0.1721, 0.0121], ["N", 0.8327, 0.503, 0.0142], ["N", 0.0179, 0.8452, 0.0118], ["N", 0.9935, 0.3271, 0.0133], ["Ga", 0.1682, 0.6684, 0.0532], ["Ga", 0.3317, 0.0005, 0.0517], ["Ga", 0.1682, 0.1689, 0.0491], ["Ga", 0.3338, 0.5007, 0.0495], ["Ga", 0.5022, 0.8316, 0.0509], ["Ga", 0.499, 0.334, 0.0495], ["Ga", 0.6678, 0.6665, 0.0484], ["Ga", 0.8334, 0.9993, 0.0487], ["Ga", 0.669, 0.1698, 0.0506], ["Ga", 0.83, 0.5008, 0.0518], ["Ga", 0.002, 0.8353, 0.0497], ["Ga", 0.9998, 0.3287, 0.0513], ["N", 0.0, 0.5, 0.0627], ["N", 0.1667, 0.8333, 0.0627], ["N", 0.0, 0.0, 0.0627], ["N", 0.1667, 0.3333, 0.0627], ["N", 0.3333, 0.6667, 0.0627], ["N", 0.3333, 0.1667, 0.0627], ["N", 0.5, 0.5, 0.0627], ["N", 0.6667, 0.8333, 0.0627], ["N", 0.5, 0.0, 0.0627], ["N", 0.6667, 0.3333, 0.0627], ["N", 0.8333, 0.6667, 0.0627], ["N", 0.8333, 0.1667, 0.0627], ["Ga", 0.0, 0.5, 0.1006], ["Ga", 0.1667, 0.8333, 0.1006], ["Ga", 0.0, 0.0, 0.1006], ["Ga", 0.1667, 0.3333, 0.1006], ["Ga", 0.3333, 0.6667, 0.1006], ["Ga", 0.3333, 0.1667, 0.1006], ["Ga", 0.5, 0.5, 0.1006], ["Ga", 0.6667, 0.8333, 0.1006], ["Ga", 0.5, 0.0, 0.1006], ["Ga", 0.6667, 0.3333, 0.1006], ["Ga", 0.8333, 0.6667, 0.1006], ["Ga", 0.8333, 0.1667, 0.1006], ["N", 0.1667, 0.6667, 0.113], ["N", 0.3333, 1.0, 0.113], ["N", 0.1667, 0.1667, 0.113], ["N", 0.3333, 0.5, 0.113], ["N", 0.5, 0.8333, 0.113], ["N", 0.5, 0.3333, 0.113], ["N", 0.6667, 0.6667, 0.113], ["N", 0.8333, 1.0, 0.113], ["N", 0.6667, 0.1667, 0.113], ["N", 0.8333, 0.5, 0.113], ["N", 0.0, 0.8333, 0.113], ["N", 1.0, 0.3333, 0.113], ["Ga", 0.1667, 0.6667, 0.1509], ["Ga", 0.3333, 1.0, 0.1509], ["Ga", 0.1667, 0.1667, 0.1509], ["Ga", 0.3333, 0.5, 0.1509], ["Ga", 0.5, 0.8333, 0.1509], ["Ga", 0.5, 0.3333, 0.1509], ["Ga", 0.6667, 0.6667, 0.1509], ["Ga", 0.8333, 1.0, 0.1509], ["Ga", 0.6667, 0.1667, 0.1509], ["Ga", 0.8333, 0.5, 0.1509], ["Ga", 0.0, 0.8333, 0.1509], ["Ga", 1.0, 0.3333, 0.1509], ["N", 0.0, 0.5, 0.1633], ["N", 0.1667, 0.8333, 0.1633], ["N", 0.0, 0.0, 0.1633], ["N", 0.1667, 0.3333, 0.1633], ["N", 0.3333, 0.6667, 0.1633], ["N", 0.3333, 0.1667, 0.1633], ["N", 0.5, 0.5, 0.1633], ["N", 0.6667, 0.8333, 0.1633], ["N", 0.5, 0.0, 0.1633], ["N", 0.6667, 0.3333, 0.1633], ["N", 0.8333, 0.6667, 0.1633], ["N", 0.8333, 0.1667, 0.1633], ["Ga", 0.0, 0.5, 0.2012], ["Ga", 0.1667, 0.8333, 0.2012], ["Ga", 0.0, 0.0, 0.2012], ["Ga", 0.1667, 0.3333, 0.2012], ["Ga", 0.3333, 0.6667, 0.2012], ["Ga", 0.3333, 0.1667, 0.2012], ["Ga", 0.5, 0.5, 0.2012], ["Ga", 0.6667, 0.8333, 0.2012], ["Ga", 0.5, 0.0, 0.2012], ["Ga", 0.6667, 0.3333, 0.2012], ["Ga", 0.8333, 0.6667, 0.2012], ["Ga", 0.8333, 0.1667, 0.2012], ["N", 0.1667, 0.6667, 0.2136], ["N", 0.3333, 1.0, 0.2136], ["N", 0.1667, 0.1667, 0.2136], ["N", 0.3333, 0.5, 0.2136], ["N", 0.5, 0.8333, 0.2136], ["N", 0.5, 0.3333, 0.2136], ["N", 0.6667, 0.6667, 0.2136], ["N", 0.8333, 1.0, 0.2136], ["N", 0.6667, 0.1667, 0.2136], ["N", 0.8333, 0.5, 0.2136], ["N", 0.0, 0.8333, 0.2136], ["N", 1.0, 0.3333, 0.2136], ["H", 0.3333, 1.0, 0.2333], ["H", 0.1667, 0.1667, 0.2333], ["H", 0.3333, 0.5, 0.2333], ["H", 0.5, 0.8333, 0.2333], ["H", 0.6667, 0.6667, 0.2333], ["H", 0.6667, 0.1667, 0.2333], ["H", 0.8333, 0.5, 0.2333], ["H", 0.0, 0.8333, 0.2333], ["H", 1.0, 0.3333, 0.2333], ["Sr", 0.4202, 0.6879, 0.9424], ["Sr", 0.4062, 0.6844, 0.8545], ["Sr", 0.8288, 0.037, 0.8394], ["O", 0.0098, 0.2247, 0.6805], ["Sr", 0.9428, 0.4413, 0.95], ["O", 0.3466, 0.1197, 0.9648], ["Sr", 0.6257, 0.9919, 0.7366], ["Sr", 0.2213, 0.1251, 0.8306], ["O", 0.4799, 0.6048, 0.5731], ["O", 0.129, 0.7686, 0.58], ["O", 0.4505, 0.1717, 0.8382], ["O", 0.1743, 0.5069, 0.6343], ["Si", 0.0735, 0.9931, 0.8911], ["O", 0.6933, 0.3787, 0.9645], ["Sr", 0.8832, 0.6382, 0.8825], ["O", 0.4108, 0.9003, 0.7598], ["O", 0.4245, 0.2366, 0.7357], ["Sr", 0.025, 0.3366, 0.7219], ["Sr", 0.7545, 0.0525, 0.6734], ["O", 0.789, 0.6748, 0.5776], ["O", 0.0422, 0.0328, 0.9638], ["O", 0.7923, 0.2181, 0.6381], ["Sr", 0.6948, 0.8261, 0.8907], ["Sr", 0.113, 0.8886, 0.9423], ["O", 0.9357, 0.8751, 0.9076], ["O", 0.3265, 0.4168, 0.8564], ["Sr", 0.5146, 0.3638, 0.8788], ["Sr", 0.9114, 0.5807, 0.6007], ["O", 0.795, 0.1085, 0.5808], ["O", 0.393, 0.971, 0.6409], ["O", 0.9773, 0.6386, 0.6458], ["Sr", 0.8653, 0.035, 0.9382], ["Sr", 0.2613, 0.6161, 0.5948], ["O", 0.2689, 0.2916, 0.7954], ["O", 0.3159, 0.2216, 0.6887], ["O", 0.1752, 0.2171, 0.7309], ["Sr", 0.4144, 0.9746, 0.8831], ["Sr", 0.5745, 0.5476, 0.8271], ["O", 0.8047, 0.1826, 0.963], ["O", 0.8376, 0.9712, 0.7934], ["O", 0.0238, 0.4705, 0.5791], ["Si", 0.5243, 0.0797, 0.8299], ["O", 0.8425, 0.102, 0.8954], ["O", 0.2148, 0.8818, 0.6994], ["O", 0.1515, 0.1385, 0.9082], ["O", 0.4083, 0.9106, 0.8324], ["O", 0.186, 0.3248, 0.5769], ["Sr", 0.6967, 0.5844, 0.9442], ["Sr", 0.7928, 0.6741, 0.6596], ["O", 0.2076, 0.0021, 0.7907], ["Sr", 0.9187, 0.4103, 0.667], ["O", 0.4, 0.6364, 0.8076], ["Sr", 0.2291, 0.3543, 0.6604], ["Sr", 0.5734, 0.8653, 0.7942], ["Sr", 0.5226, 0.4404, 0.5991], ["O", 0.5454, 0.1939, 0.9038], ["Sr", 0.0879, 0.2813, 0.8793], ["Sr", 0.6172, 0.1291, 0.6067], ["Sr", 0.4314, 0.066, 0.683], ["O", 0.1057, 0.5529, 0.6987], ["Sr", 0.9823, 0.279, 0.6089], ["Si", 0.047, 0.5366, 0.7672], ["O", 0.4651, 0.4943, 0.962], ["Sr", 0.2156, 0.7256, 0.6619], ["O", 0.5136, 0.8603, 0.6997], ["Sr", 0.617, 0.6973, 0.7071], ["Sr", 0.4527, 0.2346, 0.7845], ["O", 0.9322, 0.6807, 0.9659], ["Sr", 0.0664, 0.0973, 0.7717], ["Sr", 0.6942, 0.7973, 0.5968], ["O", 0.0474, 0.0404, 0.5797], ["O", 0.1737, 0.9232, 0.8897], ["Sr", 0.2602, 0.2641, 0.9468], ["O", 0.7244, 0.2007, 0.7075], ["O", 0.9667, 0.2994, 0.8419], ["O", 0.5994, 0.7552, 0.7519], ["O", 0.6475, 0.7834, 0.8459], ["O", 0.6667, 0.3463, 0.583], ["O", 0.3257, 0.1844, 0.5794], ["Sr", 0.1771, 0.4261, 0.8139], ["O", 0.1486, 0.3937, 0.9638], ["O", 0.4471, 0.9373, 0.5798], ["Sr", 0.5688, 0.1546, 0.9466], ["O", 0.9849, 0.8949, 0.7391], ["O", 0.6171, 0.4931, 0.7839], ["O", 0.9301, 0.486, 0.9075], ["O", 0.6575, 0.8225, 0.9601], ["O", 0.3998, 0.4585, 0.7172], ["O", 0.5961, 0.1301, 0.8015], ["Sr", 0.3086, 0.7068, 0.7268], ["Sr", 0.8137, 0.3707, 0.8177], ["O", 0.6251, 0.6246, 0.6274], ["O", 0.1914, 0.2054, 0.6202], ["Sr", 0.6852, 0.3715, 0.7298], ["O", 0.6443, 0.1026, 0.8504], ["O", 0.8978, 0.4258, 0.7544], ["O", 0.7503, 0.5556, 0.7011], ["O", 0.035, 0.0323, 0.8628], ["O", 0.4531, 0.7872, 0.9002], ["O", 0.6544, 0.5887, 0.9003], ["Sr", 0.2402, 0.9671, 0.744], ["Si", 0.1841, 0.1869, 0.5894], ["Sr", 0.2428, 0.8057, 0.7965], ["Sr", 0.2608, 0.9645, 0.6057], ["Sr", 0.8028, 0.7598, 0.77], ["Sr", 0.4096, 0.5115, 0.7665], ["O", 0.7314, 0.4662, 0.851], ["O", 0.0413, 0.5474, 0.7988], ["Sr", 0.7782, 0.272, 0.8831], ["Sr", 0.0482, 0.0265, 0.6966], ["Si", 0.3326, 0.2884, 0.7177], ["O", 0.1645, 0.4908, 0.7601], ["Sr", 0.9898, 0.6909, 0.7149], ["O", 0.8168, 0.8742, 0.6808], ["O", 0.1048, 0.6946, 0.7555], ["O", 0.2898, 0.7826, 0.9738]]}, "structure_after_r2scan": {"lattice_angstrom": [[9.567, 5.524, 0.0], [-9.567, 5.524, 0.0], [0.0, 0.0, 51.636]], "sites_fractional": [["Ga", 0.9995, 0.4924, 0.5452], ["Ga", 0.1628, 0.827, 0.5462], ["Ga", 0.0035, 0.9969, 0.5447], ["Ga", 0.1625, 0.3274, 0.5417], ["Ga", 0.336, 0.6657, 0.5355], ["Ga", 0.3347, 0.1652, 0.5427], ["Ga", 0.497, 0.5091, 0.5441], ["Ga", 0.6693, 0.8301, 0.5353], ["Ga", 0.4933, 0.986, 0.5467], ["Ga", 0.6647, 0.3348, 0.5469], ["Ga", 0.8337, 0.6725, 0.543], ["Ga", 0.823, 0.1567, 0.5462], ["N", 0.1661, 0.6628, 0.531], ["N", 0.3314, 0.995, 0.5324], ["N", 0.1668, 0.1631, 0.5301], ["N", 0.3272, 0.4947, 0.5294], ["N", 0.503, 0.8318, 0.5288], ["N", 0.4992, 0.3386, 0.5324], ["N", 0.6642, 0.6621, 0.5286], ["N", 0.8372, 0.9982, 0.5312], ["N", 0.6582, 0.1621, 0.533], ["N", 0.8347, 0.5008, 0.5326], ["N", 0.0042, 0.835, 0.5307], ["N", 0.9927, 0.3234, 0.5315], ["Ga", 0.1635, 0.6663, 0.4929], ["Ga", 0.3328, 0.9988, 0.4943], ["Ga", 0.1669, 0.1656, 0.493], ["Ga", 0.3327, 0.4971, 0.4919], ["Ga", 0.5007, 0.8358, 0.4911], ["Ga", 0.5008, 0.334, 0.4942], ["Ga", 0.6667, 0.664, 0.4916], ["Ga", 0.8373, 0.0033, 0.4929], ["Ga", 0.6652, 0.1666, 0.4949], ["Ga", 0.8329, 0.4993, 0.4944], ["Ga", 0.0012, 0.8343, 0.4935], ["Ga", 0.9983, 0.332, 0.4938], ["N", 0.0, 0.5, 0.4807], ["N", 0.1667, 0.8333, 0.4807], ["N", 0.0, 0.0, 0.4807], ["N", 0.1667, 0.3333, 0.4807], ["N", 0.3333, 0.6667, 0.4807], ["N", 0.3333, 0.1667, 0.4807], ["N", 0.5, 0.5, 0.4807], ["N", 0.6667, 0.8333, 0.4807], ["N", 0.5, 0.0, 0.4807], ["N", 0.6667, 0.3333, 0.4807], ["N", 0.8333, 0.6667, 0.4807], ["N", 0.8333, 0.1667, 0.4807], ["Ga", 0.0, 0.5, 0.4428], ["Ga", 0.1667, 0.8333, 0.4428], ["Ga", 0.0, 0.0, 0.4428], ["Ga", 0.1667, 0.3333, 0.4428], ["Ga", 0.3333, 0.6667, 0.4428], ["Ga", 0.3333, 0.1667, 0.4428], ["Ga", 0.5, 0.5, 0.4428], ["Ga", 0.6667, 0.8333, 0.4428], ["Ga", 0.5, 0.0, 0.4428], ["Ga", 0.6667, 0.3333, 0.4428], ["Ga", 0.8333, 0.6667, 0.4428], ["Ga", 0.8333, 0.1667, 0.4428], ["N", 0.1667, 0.6667, 0.4304], ["N", 0.3333, 1.0, 0.4304], ["N", 0.1667, 0.1667, 0.4304], ["N", 0.3333, 0.5, 0.4304], ["N", 0.5, 0.8333, 0.4304], ["N", 0.5, 0.3333, 0.4304], ["N", 0.6667, 0.6667, 0.4304], ["N", 0.8333, 1.0, 0.4304], ["N", 0.6667, 0.1667, 0.4304], ["N", 0.8333, 0.5, 0.4304], ["N", 0.0, 0.8333, 0.4304], ["N", 1.0, 0.3333, 0.4304], ["Ga", 0.1667, 0.6667, 0.3925], ["Ga", 0.3333, 1.0, 0.3925], ["Ga", 0.1667, 0.1667, 0.3925], ["Ga", 0.3333, 0.5, 0.3925], ["Ga", 0.5, 0.8333, 0.3925], ["Ga", 0.5, 0.3333, 0.3925], ["Ga", 0.6667, 0.6667, 0.3925], ["Ga", 0.8333, 1.0, 0.3925], ["Ga", 0.6667, 0.1667, 0.3925], ["Ga", 0.8333, 0.5, 0.3925], ["Ga", 0.0, 0.8333, 0.3925], ["Ga", 1.0, 0.3333, 0.3925], ["N", 0.0, 0.5, 0.3801], ["N", 0.1667, 0.8333, 0.3801], ["N", 0.0, 0.0, 0.3801], ["N", 0.1667, 0.3333, 0.3801], ["N", 0.3333, 0.6667, 0.3801], ["N", 0.3333, 0.1667, 0.3801], ["N", 0.5, 0.5, 0.3801], ["N", 0.6667, 0.8333, 0.3801], ["N", 0.5, 0.0, 0.3801], ["N", 0.6667, 0.3333, 0.3801], ["N", 0.8333, 0.6667, 0.3801], ["N", 0.8333, 0.1667, 0.3801], ["Ga", 0.0, 0.5, 0.3422], ["Ga", 0.1667, 0.8333, 0.3422], ["Ga", 0.0, 0.0, 0.3422], ["Ga", 0.1667, 0.3333, 0.3422], ["Ga", 0.3333, 0.6667, 0.3422], ["Ga", 0.3333, 0.1667, 0.3422], ["Ga", 0.5, 0.5, 0.3422], ["Ga", 0.6667, 0.8333, 0.3422], ["Ga", 0.5, 0.0, 0.3422], ["Ga", 0.6667, 0.3333, 0.3422], ["Ga", 0.8333, 0.6667, 0.3422], ["Ga", 0.8333, 0.1667, 0.3422], ["N", 0.1667, 0.6667, 0.3298], ["N", 0.3333, 1.0, 0.3298], ["N", 0.1667, 0.1667, 0.3298], ["N", 0.3333, 0.5, 0.3298], ["N", 0.5, 0.8333, 0.3298], ["N", 0.5, 0.3333, 0.3298], ["N", 0.6667, 0.6667, 0.3298], ["N", 0.8333, 1.0, 0.3298], ["N", 0.6667, 0.1667, 0.3298], ["N", 0.8333, 0.5, 0.3298], ["N", 0.0, 0.8333, 0.3298], ["N", 1.0, 0.3333, 0.3298], ["H", 0.3333, 1.0, 0.31], ["H", 0.1667, 0.1667, 0.31], ["H", 0.3333, 0.5, 0.31], ["H", 0.5, 0.8333, 0.31], ["H", 0.6667, 0.6667, 0.31], ["H", 0.6667, 0.1667, 0.31], ["H", 0.8333, 0.5, 0.31], ["H", 0.0, 0.8333, 0.31], ["H", 1.0, 0.3333, 0.31], ["Ga", 0.9959, 0.497, 0.0102], ["Ga", 0.1818, 0.8271, 0.0002], ["Ga", 0.0128, 0.0098, 0.9982], ["Ga", 0.1669, 0.3488, 0.9971], ["Ga", 0.3282, 0.68, 0.0008], ["Ga", 0.3377, 0.1624, 0.9989], ["Ga", 0.4985, 0.5017, 0.9964], ["Ga", 0.6712, 0.8336, 0.9961], ["Ga", 0.4997, 0.9973, 0.0072], ["Ga", 0.6667, 0.3402, 0.9993], ["Ga", 0.8531, 0.6744, 0.998], ["Ga", 0.8286, 0.1654, 0.9983], ["N", 0.1612, 0.6611, 0.0161], ["N", 0.3338, 0.9975, 0.0143], ["N", 0.1766, 0.1813, 0.0109], ["N", 0.3362, 0.5128, 0.0109], ["N", 0.5062, 0.8333, 0.0129], ["N", 0.4988, 0.336, 0.0117], ["N", 0.6755, 0.6679, 0.0095], ["N", 0.8371, 0.0011, 0.0106], ["N", 0.6647, 0.1695, 0.0127], ["N", 0.8318, 0.5021, 0.014], ["N", 0.0166, 0.8426, 0.0115], ["N", 0.9957, 0.329, 0.0131], ["Ga", 0.1681, 0.6683, 0.0528], ["Ga", 0.3317, 0.0004, 0.0515], ["Ga", 0.1683, 0.169, 0.0489], ["Ga", 0.3341, 0.501, 0.049], ["Ga", 0.5019, 0.8316, 0.0508], ["Ga", 0.499, 0.3341, 0.0493], ["Ga", 0.6676, 0.6665, 0.0482], ["Ga", 0.8336, 0.999, 0.0488], ["Ga", 0.6684, 0.1691, 0.0506], ["Ga", 0.83, 0.5007, 0.0515], ["Ga", 0.0021, 0.835, 0.0493], ["Ga", 0.0002, 0.3293, 0.051], ["N", 0.0, 0.5, 0.0627], ["N", 0.1667, 0.8333, 0.0627], ["N", 0.0, 0.0, 0.0627], ["N", 0.1667, 0.3333, 0.0627], ["N", 0.3333, 0.6667, 0.0627], ["N", 0.3333, 0.1667, 0.0627], ["N", 0.5, 0.5, 0.0627], ["N", 0.6667, 0.8333, 0.0627], ["N", 0.5, 0.0, 0.0627], ["N", 0.6667, 0.3333, 0.0627], ["N", 0.8333, 0.6667, 0.0627], ["N", 0.8333, 0.1667, 0.0627], ["Ga", 0.0, 0.5, 0.1006], ["Ga", 0.1667, 0.8333, 0.1006], ["Ga", 0.0, 0.0, 0.1006], ["Ga", 0.1667, 0.3333, 0.1006], ["Ga", 0.3333, 0.6667, 0.1006], ["Ga", 0.3333, 0.1667, 0.1006], ["Ga", 0.5, 0.5, 0.1006], ["Ga", 0.6667, 0.8333, 0.1006], ["Ga", 0.5, 0.0, 0.1006], ["Ga", 0.6667, 0.3333, 0.1006], ["Ga", 0.8333, 0.6667, 0.1006], ["Ga", 0.8333, 0.1667, 0.1006], ["N", 0.1667, 0.6667, 0.113], ["N", 0.3333, 1.0, 0.113], ["N", 0.1667, 0.1667, 0.113], ["N", 0.3333, 0.5, 0.113], ["N", 0.5, 0.8333, 0.113], ["N", 0.5, 0.3333, 0.113], ["N", 0.6667, 0.6667, 0.113], ["N", 0.8333, 1.0, 0.113], ["N", 0.6667, 0.1667, 0.113], ["N", 0.8333, 0.5, 0.113], ["N", 0.0, 0.8333, 0.113], ["N", 1.0, 0.3333, 0.113], ["Ga", 0.1667, 0.6667, 0.1509], ["Ga", 0.3333, 1.0, 0.1509], ["Ga", 0.1667, 0.1667, 0.1509], ["Ga", 0.3333, 0.5, 0.1509], ["Ga", 0.5, 0.8333, 0.1509], ["Ga", 0.5, 0.3333, 0.1509], ["Ga", 0.6667, 0.6667, 0.1509], ["Ga", 0.8333, 1.0, 0.1509], ["Ga", 0.6667, 0.1667, 0.1509], ["Ga", 0.8333, 0.5, 0.1509], ["Ga", 0.0, 0.8333, 0.1509], ["Ga", 1.0, 0.3333, 0.1509], ["N", 0.0, 0.5, 0.1633], ["N", 0.1667, 0.8333, 0.1633], ["N", 0.0, 0.0, 0.1633], ["N", 0.1667, 0.3333, 0.1633], ["N", 0.3333, 0.6667, 0.1633], ["N", 0.3333, 0.1667, 0.1633], ["N", 0.5, 0.5, 0.1633], ["N", 0.6667, 0.8333, 0.1633], ["N", 0.5, 0.0, 0.1633], ["N", 0.6667, 0.3333, 0.1633], ["N", 0.8333, 0.6667, 0.1633], ["N", 0.8333, 0.1667, 0.1633], ["Ga", 0.0, 0.5, 0.2012], ["Ga", 0.1667, 0.8333, 0.2012], ["Ga", 0.0, 0.0, 0.2012], ["Ga", 0.1667, 0.3333, 0.2012], ["Ga", 0.3333, 0.6667, 0.2012], ["Ga", 0.3333, 0.1667, 0.2012], ["Ga", 0.5, 0.5, 0.2012], ["Ga", 0.6667, 0.8333, 0.2012], ["Ga", 0.5, 0.0, 0.2012], ["Ga", 0.6667, 0.3333, 0.2012], ["Ga", 0.8333, 0.6667, 0.2012], ["Ga", 0.8333, 0.1667, 0.2012], ["N", 0.1667, 0.6667, 0.2136], ["N", 0.3333, 1.0, 0.2136], ["N", 0.1667, 0.1667, 0.2136], ["N", 0.3333, 0.5, 0.2136], ["N", 0.5, 0.8333, 0.2136], ["N", 0.5, 0.3333, 0.2136], ["N", 0.6667, 0.6667, 0.2136], ["N", 0.8333, 1.0, 0.2136], ["N", 0.6667, 0.1667, 0.2136], ["N", 0.8333, 0.5, 0.2136], ["N", 0.0, 0.8333, 0.2136], ["N", 1.0, 0.3333, 0.2136], ["H", 0.3333, 1.0, 0.2333], ["H", 0.1667, 0.1667, 0.2333], ["H", 0.3333, 0.5, 0.2333], ["H", 0.5, 0.8333, 0.2333], ["H", 0.6667, 0.6667, 0.2333], ["H", 0.6667, 0.1667, 0.2333], ["H", 0.8333, 0.5, 0.2333], ["H", 0.0, 0.8333, 0.2333], ["H", 1.0, 0.3333, 0.2333], ["Sr", 0.4277, 0.6784, 0.9408], ["Sr", 0.4063, 0.6888, 0.8539], ["Sr", 0.8188, 0.0366, 0.8359], ["O", 0.0061, 0.2407, 0.6789], ["Sr", 0.9342, 0.4275, 0.9491], ["O", 0.3475, 0.1174, 0.9651], ["Sr", 0.6103, 0.9845, 0.7317], ["Sr", 0.2163, 0.1289, 0.831], ["O", 0.4902, 0.5755, 0.5764], ["O", 0.1366, 0.7831, 0.5801], ["O", 0.4371, 0.1561, 0.8412], ["O", 0.1805, 0.5088, 0.6348], ["Si", 0.0621, 0.9912, 0.8899], ["O", 0.6909, 0.3619, 0.9649], ["Sr", 0.8604, 0.6493, 0.8804], ["O", 0.4146, 0.9121, 0.7594], ["O", 0.4163, 0.2568, 0.7369], ["Sr", 0.0311, 0.3502, 0.7206], ["Sr", 0.7596, 0.0832, 0.6705], ["O", 0.8199, 0.7194, 0.5756], ["O", 0.0428, 0.0279, 0.9636], ["O", 0.798, 0.247, 0.6356], ["Sr", 0.6881, 0.8424, 0.8906], ["Sr", 0.0953, 0.8742, 0.9408], ["O", 0.9242, 0.8832, 0.9074], ["O", 0.3181, 0.4159, 0.8556], ["Sr", 0.4964, 0.3647, 0.8785], ["Sr", 0.886, 0.5822, 0.6004], ["O", 0.7945, 0.1155, 0.5801], ["O", 0.4024, 0.9932, 0.6395], ["O", 0.0273, 0.6948, 0.6399], ["Sr", 0.8637, 0.0358, 0.9394], ["Sr", 0.2468, 0.6496, 0.597], ["O", 0.2645, 0.2912, 0.7957], ["O", 0.3145, 0.2335, 0.6888], ["O", 0.1612, 0.2174, 0.7299], ["Sr", 0.3976, 0.9753, 0.8836], ["Sr", 0.5736, 0.5566, 0.8262], ["O", 0.8065, 0.1811, 0.9641], ["O", 0.8236, 0.9645, 0.7909], ["O", 0.0186, 0.4802, 0.5798], ["Si", 0.5189, 0.0728, 0.8322], ["O", 0.8508, 0.1381, 0.9], ["O", 0.1999, 0.9048, 0.6968], ["O", 0.1563, 0.1379, 0.9058], ["O", 0.4042, 0.9029, 0.8317], ["O", 0.1845, 0.3172, 0.5773], ["Sr", 0.7011, 0.5509, 0.9395], ["Sr", 0.8279, 0.6995, 0.6601], ["O", 0.2084, 0.0082, 0.7903], ["Sr", 0.9721, 0.4529, 0.6599], ["O", 0.4033, 0.6343, 0.8065], ["Sr", 0.2273, 0.3511, 0.6595], ["Sr", 0.5619, 0.8675, 0.7917], ["Sr", 0.4975, 0.404, 0.6041], ["O", 0.5302, 0.1961, 0.9051], ["Sr", 0.0779, 0.2774, 0.8782], ["Sr", 0.6052, 0.1235, 0.606], ["Sr", 0.4335, 0.0949, 0.682], ["O", 0.1142, 0.5696, 0.6985], ["Sr", 0.98, 0.2825, 0.6063], ["Si", 0.0434, 0.5395, 0.7667], ["O", 0.4739, 0.4906, 0.9614], ["Sr", 0.2626, 0.7628, 0.6673], ["O", 0.4766, 0.8394, 0.6964], ["Sr", 0.6033, 0.6958, 0.7029], ["Sr", 0.4504, 0.2301, 0.7852], ["O", 0.922, 0.6738, 0.9656], ["Sr", 0.0598, 0.0942, 0.7712], ["Sr", 0.6772, 0.7715, 0.599], ["O", 0.0425, 0.0361, 0.5803], ["O", 0.1477, 0.9062, 0.8872], ["Sr", 0.2632, 0.2581, 0.9454], ["O", 0.6726, 0.1854, 0.7048], ["O", 0.9577, 0.2998, 0.8408], ["O", 0.5801, 0.7492, 0.7483], ["O", 0.6486, 0.7883, 0.8463], ["O", 0.6563, 0.3472, 0.5821], ["O", 0.3199, 0.1698, 0.5792], ["Sr", 0.1732, 0.4294, 0.8132], ["O", 0.1509, 0.3869, 0.963], ["O", 0.461, 0.9097, 0.5789], ["Sr", 0.5626, 0.1379, 0.9465], ["O", 0.9853, 0.8958, 0.7392], ["O", 0.6155, 0.4928, 0.7835], ["O", 0.8742, 0.498, 0.9111], ["O", 0.6483, 0.8347, 0.9611], ["O", 0.3758, 0.4651, 0.7163], ["O", 0.5984, 0.1339, 0.8046], ["Sr", 0.3146, 0.6905, 0.7305], ["Sr", 0.8067, 0.3759, 0.8177], ["O", 0.666, 0.5996, 0.6266], ["O", 0.1985, 0.1966, 0.6203], ["Sr", 0.6783, 0.3793, 0.7279], ["O", 0.6311, 0.0877, 0.854], ["O", 0.8998, 0.4441, 0.7504], ["O", 0.7544, 0.5801, 0.7016], ["O", 0.018, 0.0317, 0.8621], ["O", 0.4464, 0.7927, 0.8999], ["O", 0.6311, 0.5977, 0.8989], ["Sr", 0.2428, 0.9722, 0.7427], ["Si", 0.1825, 0.1794, 0.5892], ["Sr", 0.233, 0.8105, 0.7967], ["Sr", 0.2048, 0.9433, 0.6143], ["Sr", 0.7861, 0.7557, 0.7666], ["Sr", 0.407, 0.5001, 0.7666], ["O", 0.7159, 0.4639, 0.8509], ["O", 0.0285, 0.5496, 0.798], ["Sr", 0.7615, 0.2797, 0.8836], ["Sr", 0.0404, 0.0248, 0.6971], ["Si", 0.3203, 0.2968, 0.7178], ["O", 0.153, 0.4809, 0.7615], ["Sr", 0.9944, 0.6928, 0.7162], ["O", 0.8062, 0.8879, 0.6782], ["O", 0.1191, 0.7003, 0.7553], ["O", 0.2917, 0.7832, 0.9736]]}, "definitions": "The barrier for holes is the channel's valence edge less the insulator's, and that for electrons is the insulator's conduction edge less the channel's. By our own rule, the glass's valence edge passes over one filled level for every 20 anions, which in oxides usually puts it 0.2 to 0.7 eV under the highest, and with nitrogen can put it further. Its conduction edge passes over up to as many empty levels that are spread over fewer than ten atoms.", "run_times": ["r²SCAN and HSE06 on the channel's crystal (4 atoms): 11 s on 16 vCPUs (Intel Xeon).", "melt, quench and vibrations of the glass with PET-MAD, 6 runs (103 atoms): 1,619 to 1,664 s each on 4 vCPUs (AMD EPYC).", "r²SCAN relaxation of the glass in the DFT code, 6 runs (103 atoms): 164 to 720 s each on 16 vCPUs (AMD EPYC, Intel Xeon).", "levels of the glass in the DFT code, once with HSE06 and twice with dielectric-dependent PBE0, 6 runs (103 atoms): 266 to 634 s each on 16 vCPUs (AMD EPYC, Intel Xeon).", "melt and quench of the insulator on the channel with PET-MAD, 10 runs (284 atoms): 746 to 1,723 s each on 16 vCPUs (AMD EPYC, Intel Xeon).", "r²SCAN relaxation of the stack in the DFT code, 10 runs (374 atoms): 569 to 1,271 s each on 16 vCPUs (AMD EPYC, Intel Xeon)."]}